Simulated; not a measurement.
{"formula": "Yb2Ag7", "space_group": "Cmcm", "property": "electric field gradients and quadrupole couplings", "method": {"name": "r²SCAN", "program": "dft", "known_error": "In our tests on 74 crystals, 83 quadrupole couplings of various elements lay typically 10% from the measured ones, and within 25% four times in five, though small ones can be far off."}, "notes": ["The gradients are for atoms at rest. Vzz is the tensor's principal value of largest size. A site's number counts its element's sites in the structure's order.", "Spin–orbit coupling is left out, which can move the gradients at and beside Yb. In our tests it moved some heavy elements' by next to nothing, and Bi's in Bi₂Se₃ by over half.", "The remaining notes are on the crystal's structure and ground state.", "r²SCAN binds trivalent Yb too weakly, by about 0.6 eV for each Yb atom beyond its usual error, and divalent YbCl₂ by 0.4, in our tests against measurement. It also puts Yb's filled 4f levels too high, which narrows the gap of a compound of divalent Yb or closes it."], "caution": "The crystal's structure or ground state is in some doubt; see the notes after the results.", "structure": {"cell": {"a": 9.411, "b": 5.491, "c": 14.012}, "sites": [["Yb", "8f", 0, 0.1803, 0.1155], ["Ag", "4c", 0, 0.6754, 0.25], ["Ag", "8g", 0.2493, 0.9251, 0.25], ["Ag", "16h", 0.1624, 0.3246, 0.5753]], "relaxed_in": "r²SCAN", "starting_structure": "a calculated one from the Materials Project"}, "values": {"sites": {"Yb": {"Vzz_1e21_V_per_m2": null}, "Ag1": {"Vzz_1e21_V_per_m2": 7.66, "asymmetry": 0.79, "Vzz_axis": "along b"}, "Ag2": {"Vzz_1e21_V_per_m2": -8.32, "asymmetry": 0.48, "Vzz_axis": "at 30° to its shortest bond (to Ag)"}, "Ag3": {"Vzz_1e21_V_per_m2": -6.09, "asymmetry": 0.49, "Vzz_axis": "at 30° to its shortest bond (to Ag)"}}}, "ground_state": {"method": "r²SCAN", "program": "dft", "energy_above_hull_meV_per_atom": 0, "magnetic_order": "none"}, "notes_on_the_results": {"notes": ["In 10²¹ V/m², Vzz comes out as +5.89 (asymmetry 0.64) at Yb. That isn't given as a value, since the f shell may be partly filled, and this calculation can't be relied on for which of its orbitals are filled.", "By Löwdin's projections, Ag1's d orbitals hold 9.82 electrons, and dxy + dx²−y² − (dxz + dyz)/2 − dz² is +0.01, with z along the axis of Vzz; Ag2's d orbitals hold 9.83 electrons, and dxy + dx²−y² − (dxz + dyz)/2 − dz² is 0.00, with z along the axis of Vzz; Ag3's d orbitals hold 9.82 electrons, and dxy + dx²−y² − (dxz + dyz)/2 − dz² is 0.00, with z along the axis of Vzz. These counts move charge from anions to cations, so they compare only between sites with like neighbours, and to about 0.03 electron. A positive imbalance makes Vzz more positive, but uneven p orbitals, which aren't counted, often outweigh it.", "The remaining notes are on the crystal's structure and ground state.", "Spin–orbit coupling takes the ground state's density of states at the Fermi level from 0.57 to 1.65 per eV per atom. So large a change may come from a sharp peak, and is then unreliable."]}, "run_times": {"this_property": ["r²SCAN single point with electric field gradients, 2 runs (18 atoms): 49 s (240 k-points) and 60 s (576 k-points) on 16 vCPUs (AMD EPYC).", "r²SCAN single point (18 atoms, 240 k-points): 50 s on 16 vCPUs (AMD EPYC).", "Together these used 42 vCPU-minutes."]}}